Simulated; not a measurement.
{"formula": "CaPaUS6", "space_group": "P-31c", "property": "band gap", "method": {"name": "HSE06, without phonons or spin–orbit coupling", "program": "dft", "known_error": "We have no test on such magnets, and in our tests on four magnetic dioxides of actinides HSE06 missed the measured gap by 0.3 eV on average."}, "notes": ["Spin–orbit coupling, which is left out, splits a partly filled f shell, and may change this gap markedly.", "Coordinates of k are in the reciprocal axes of the conventional cell.", "The remaining notes are on the crystal's structure and ground state.", "Few compounds of Pa have been made, so a missing competing phase is likelier than usual.", "A partly filled 5f shell has several states in r²SCAN, and a calculation can end in one that is up to 0.1 eV per atom above the lowest, with another gap and another ranking of the magnetic orders.", "The ground state's moments on uranium are the spins alone, without the orbital moments that spin–orbit coupling brings. The real moments on uranium, and their order, may be quite different, or they may vanish.", "r²SCAN puts the filled 5f levels of uranium too high and the empty ones too low, so the real gap may be much wider than r²SCAN's.", "r²SCAN+rVV10 can choose the wrong magnetic order, or give one to a crystal that really has none."], "caution": "The crystal's structure or ground state is in some doubt; see the notes after the results.", "structure": {"cell": {"a": 6.856, "c": 11.795}, "sites": [["Ca", "2b", 0, 0, 0], ["Pa", "2c", "1/3", "2/3", 0.25], ["U", "2d", "2/3", "1/3", 0.25], ["S", "12i", 0.0029, 0.3593, 0.6292]], "relaxed_in": "r²SCAN+rVV10", "starting_structure": "a calculated one from the Alexandria database"}, "values": {"band_gap_eV": 2.32, "gap_type": "direct", "valence_top_at": "Γ", "conduction_bottom_at": "Γ", "least_direct_gap_eV": 2.32, "band_gap_with_spin_orbit_eV": null}, "ground_state": {"method": "r²SCAN+rVV10", "program": "dft", "energy_above_hull_meV_per_atom": 78, "band_gap_eV": 1.14, "band_gap_with_spin_orbit_eV": 0.93, "magnetic_order": "ferromagnetic", "kind_of_order_is_decided_in_this_method": false}, "notes_on_the_results": {"notes": ["Both edges belong to the majority spin.", "The conduction bands are as low at a point near k = (0.11, 0.06, 0), to within 0.01 eV.", "HSE06 with spin–orbit coupling isn't set up here for magnets. The change that the coupling makes in r²SCAN+rVV10 would leave a gap of 2.12 eV, but what it does to this partly filled shell there needn't hold in HSE06.", "The remaining notes are on the crystal's structure and ground state.", "The magnetic order is undecided, since the lowest states are too close to rank with confidence."]}, "run_times": {"this_property": ["HSE06 single point with band energies, 2 runs (18 atoms, 18 k-points, bands at 6 k-points, spin-polarised): 7.1 to 11 min each on 16 vCPUs (Intel Xeon).", "PBEsol+U single point, 2 runs (18 atoms, 12 k-points, spin-polarised): 31 to 34 s each on 4 vCPUs (Intel Xeon).", "PBEsol+U search for the lowest filling of the orbitals (18 atoms, 12 k-points, spin-polarised, light settings): 45 s on 4 vCPUs (Intel Xeon).", "Together these used 4.9 vCPU-hours."]}}